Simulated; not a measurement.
{"formula": "AgCuCdSiS4", "space_group": "I-4", "property": "point defect", "of": {"defect": "P on Si's site"}, "method": {"name": "r²SCAN supercell at one k-point, searched from several starting structures in PBEsol, corrected for its size, and set against HSE06's band edges", "program": "VASP 6.6.1, with our DFT code for the band edges and the permittivity, and pydefect 0.10.1 for the correction", "known_error": "Twenty donors' levels were 0.15 eV from measured ones on average, but the seven deeper than 0.1 eV were 0.4 off and the worst 1.4; formation energies were 0.5 eV off for Schottky and Frenkel pairs, nearly all in halides, and a like calculation of neutral oxygen vacancies was 0.8 eV off."}, "notes": ["Charges from +1 to −1 were calculated, in a supercell of 48 atoms whose images lie 10.3 Å apart. There, at one mean-value k-point, away from Γ, VASP relaxed eleven defect structures with PBEsol, and then, with r²SCAN, the best at each charge that the defect held. A relaxation stops, often at its first step in the second functional, once it is predicted to gain under 4 meV more in the first or 8 meV in the second, and that gain is counted. One that runs out of steps may have up to 50 meV left. The size correction (after Kumagai and Oba) uses a static permittivity of 8.5 to 9.9 by axis.", "Only the nearest neighbours are listed, so longer bonds may be left out.", "The remaining notes are on the crystal's structure and ground state.", "r²SCAN puts Cu's and Ag's filled d levels too high, so such a compound's gap is typically 0.6 to 1.1 eV too narrow, and can close."], "caution": "Some of these results are doubtful; see the notes after them.", "structure": {"cell": {"a": 5.555, "c": 10.663}, "sites": [["Ag", "2a", 0, 0, 0], ["Cu", "2b", 0, 0, 0.5], ["Cd", "2c", 0, 0.5, 0.25], ["Si", "2d", 0, 0.5, 0.75], ["S", "8g", 0.1992, 0.2644, 0.6291]], "relaxed_in": "r²SCAN", "starting_structure": "a calculated one from the Open Quantum Materials Database"}, "values": {"host_band_gap_eV": 2.12, "stable_charges": [1, -1], "further_charges_may_be_stable": true, "transition_levels": [{"charges": "+1/-1", "above_valence_band_eV": 1.87, "below_conduction_band_eV": 0.25}], "formation_energy_with_fermi_level_at_valence_band_top_eV": {"+1": -0.34, "0": 1.54, "-1": 3.4}, "formation_energy_with_fermi_level_in_mid_gap_eV": 0.72, "growth_for_these_energies": {"favours_the_defect": "most", "chemical_potentials_from_elements_at_0_K_eV": {"P": -0.12, "Si": -1.44}, "in_equilibrium_with": ["the phases into which the crystal would decompose, in its place", "solid Cu₂CdSiS₄ from the Materials Project", "solid CdS from the Materials Project", "solid Cu₂P₇ from the Materials Project", "solid Cd₄SiS₆ from the Materials Project", "solid Cu₃PS₄ from the Materials Project"]}, "capture_of_a_carrier": {"charge_before": -1, "captures": "hole", "zero_phonon_line_eV": 1.87, "relaxation_energy_eV": 0.52, "mean_phonon_energy_meV": 31, "huang_rhys_factor": null, "classical_barrier_to_nonradiative_capture_eV": 0.88, "emission_peak_if_radiative_eV": 1.35, "emission_width_at_300_K_eV": 0.41}}, "ground_state": {"method": "r²SCAN", "program": "our DFT code", "energy_above_hull_meV_per_atom": 11, "magnetic_order": "none"}, "notes_on_the_results": {"notes": ["Aligned by the mean electrostatic potential, HSE06's valence-band top lies 0.68 eV below r²SCAN's, and its conduction-band bottom 0.17 eV above r²SCAN's, whose gap is 1.27 eV with the supercell's settings. Unless it is said below, a deep level stays put while those edges move, so its depth changes by that edge's shift.", "The level (+1/−1) takes more than one electron at once, but there the charge 0 lies 0.00 eV higher, so near that a negative U isn't shown.", "At a charge of +1, it has 4 S at 2.09 Å, where Si had 4 S at 2.14 Å. At a charge of −1, it has 4 S at 2.22 to 2.42 Å, where Si had 4 S at 2.14 Å, and lies 0.3 Å off the site.", "These energies put the crystal 11 meV per atom above its competing phases of other formulas, which is within the functional's error, so it is taken as level with them, which narrows the chemical potentials' range or fixes them.", "At a charge of −1 the defect can capture a hole from the valence-band top, which frees 1.87 eV. The atoms then move, by 8.1 amu^½ Å in mass-weighted distance, and give 0.52 eV to phonons, so the emission peaks at 1.35 eV. Of that relaxation, 0.09 eV is the correction for the cell's size, mostly for the ions' polarisation beyond it. The motion and its forces are only those within the cell. By the forces that set off that motion, the phonons' mean energy is 31 meV, and so the Huang–Rhys factor is 17. That makes the band 0.30 eV wide at half its height in the cold, and 0.41 eV at 300 K. The two states' parabolas cross 0.88 eV up, which is the classical barrier to capture without light. Any error in HSE06's gap passes into these energies. This capture is at the level (0/−1), 1.87 eV above the valence-band top and 0.25 eV below the conduction-band bottom. That isn't among the levels above, since the state at a charge of 0 misses being stable by 0.00 eV where it comes nearest. In that state, with one unpaired electron and 74% of the atoms' spin on one P and four S, it has 4 S at 2.19 to 2.23 Å, where Si had 4 S at 2.14 Å. Stiff modes rule the phonons' mean energy, and far softer ones the atoms' motion, so that Huang–Rhys factor can't be trusted. In our tests in GaN, this method's emission peaks were 0.15 to 0.9 eV too low.", "These further numbers aren't settled. At a charge of 0 the search for a trapped electron found one that is bound by 0.40 eV, but only 18% of it lies on its leading atom. The distortion that traps the electron costs 0.50 eV, so that its light would peak at 1.22 eV.", "With the Fermi level less than 0.34 eV above the valence-band top its energy is below zero, so it would form until it had pushed the Fermi level back."]}, "run_times": {"this_property": ["Our DFT code, r²SCAN single point (8 atoms, 4×4×4 k-mesh): 8 s on 4 vCPUs (AMD EPYC).", "Our DFT code, HSE06 single point with band energies (8 atoms, 5×5×5 k-mesh, bands at 1 k-point): 57 s on 16 vCPUs (AMD EPYC).", "Our DFT code, r²SCAN single point with band energies (8 atoms, 128 k-points, bands at 4 k-points): 10 s on 4 vCPUs (AMD EPYC).", "Our DFT code, r²SCAN DFPT Γ-point phonons, permittivity and Born charges with their ground state (8 atoms, 128 k-points, further k-points of its own for the field's response): 43 s on 16 vCPUs (AMD EPYC).", "pydefect, finite-size charge corrections, 14 runs: 2 to 3 s each on 4 vCPUs (AMD EPYC), summing to 40 s.", "Its runs, timed or not, include those on the perfect crystal, and any on an element, but not those behind its hull of competing phases."]}}